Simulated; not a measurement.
{"formula": "Ra3TcO6", "space_group": "C2/m", "property": "refractive index and optical absorption", "method": {"name": "r²SCAN by independent particles, moved to HSE06's gap, without excitons, local fields, phonons or spin–orbit coupling", "program": "dft", "known_error": "We have no test on magnets, and in our tests on 54 other crystals with direct gaps over 1.2 eV, it missed the refractive index measured below the gap by 3% on average."}, "notes": ["Spin–orbit coupling, which is left out, may change the gap and this spectrum.", "The onsets share the error of HSE06's gap. In our one test on a magnet of a 4d or 5d metal HSE06's gap was about 2 eV wider than the measured one, and in 44 magnetic insulators of 3d metals it missed by 0.7 eV on average.", "The remaining notes are on the crystal's structure and ground state.", "Nearly all the compounds of Ra from which the hull is built are copies of like elements' compounds, so a missing competing phase is likelier than usual.", "r²SCAN can choose the wrong magnetic order, or give one to a crystal that really has none."], "caution": "Some of these results are doubtful; see the notes after them.", "structure": {"cell": {"a": 10.638, "b": 6.22, "c": 6.492, "beta": 123.51}, "sites": [["Ra", "2a", 0, 0, 0], ["Ra", "4i", 0.2396, 0, 0.722], ["Tc", "2d", 0, 0.5, 0.5], ["O", "4i", 0.3026, 0, 0.2196], ["O", "8j", 0.0543, 0.2775, 0.3491]], "relaxed_in": "r²SCAN", "starting_structure": "a guess, made by putting other elements into another crystal's structure, with its cell estimated from like compounds, by learned potentials and a fit to DFT's volumes"}, "values": {"refractive_index_at_long_wavelengths": 2.36, "electronic_permittivity": 5.56, "refractive_index_at_589_nm": 2.26, "refractive_index_at_589_nm_by_polarisation": {"at 36° from a": 2.09, "at 46° from b": 2.28, "at 43° from c": 2.39}, "birefringence_at_long_wavelengths": 0.213, "birefringence_at_589_nm": 0.302, "abbe_number": null, "onset_of_direct_absorption_at_1_per_μm_eV": 1.34, "onset_above_band_gap_eV": 0.02, "onset_of_direct_absorption_at_10_per_μm_eV": 1.35, "direct_absorption_at_589_nm_per_μm": 1.8, "efficiency_of_an_ideal_solar_cell_0.5_μm_thick_by_direct_absorption_percent": 26.3}, "ground_state": {"method": "r²SCAN", "program": "dft", "energy_above_hull_meV_per_atom": 0, "magnetic_order": "antiferromagnetic", "kind_of_order_is_decided_in_this_method": false}, "notes_on_the_results": {"notes": ["Every transition is moved up by 1.10 eV, which makes the least direct gap 1.34 eV, as in HSE06. That is also its band gap, to within 0.02 eV.", "The transition across r²SCAN's least direct gap is forbidden or nearly so: its Kane energy 2|p|²/m is under 0.01 eV. No transition at that point up to 3.0 eV higher has a mean Kane energy of 1 eV. But absorption is strong just above that gap, so the transition across the least direct gap doesn't describe the edge.", "Up to 8 eV, the mean ε₂, smoothed by 0.1 eV, has peaks of 3.5 at 1.4 eV, 1.1 at 2.6 eV and 5.2 at 4.3 eV.", "Light of 589 nm lies above the direct gap, so the index there is the real part of a complex one, which we haven't tested and which can change fast with the wavelength. The mean index rises by 0.6815 from 656 to 486 nm, for an Abbe number of 1.8, which doesn't count, since the crystal absorbs at or near those wavelengths.", "Sunlight (AM1.5G) offers 35.4 mA/cm² above the band gap of 1.32 eV, of which a film 500 nm thick on a mirror, with no reflection at its front, absorbs 28.0. With only the radiative loss of a perfect absorber with that gap, a film's efficiency would be 26.3%. That is as uncertain as the absorption near the edge.", "The shift exceeds the gap that it corrects, so the strength of the absorption near the edge is uncertain. Where that absorption is strong, the index is uncertain too, even at long wavelengths. In a magnet one shift for all transitions is crude, and those within an ion's own shell, which colour many such crystals, are missing. Its magnetic order, with its orbitals, has less symmetry than the given structure, and so adds to any difference between polarisations. Domains, or warmth, would average that part out.", "HSE06 can hold up moments and open a false gap in a compound of a 4d or 5d metal that is really a metal, as many ruthenates and molybdates are.", "The remaining notes are on the crystal's structure and ground state.", "The magnetic order is undecided, since the lowest states are too close to rank with confidence.", "In its magnetic order, a distortion shifts atoms by up to 0.02 Å, which is averaged out in the structure that is given.", "Without a U, the gap in r²SCAN of a compound with moments on an open d shell can be several times too narrow."]}, "run_times": {"this_property": ["HSE06 single point with band energies (20 atoms, 12 k-points, bands at 7 k-points, spin-polarised): 23 s on 32 vCPUs (AMD EPYC).", "r²SCAN single point with independent-particle optics, 2 runs (20 atoms, 256 k-points, spin-polarised): 6.7 min (1 k-point for the optics, 64 empty bands) and 1.9 h (112 empty bands, k·p interpolation between the k-points) on 16 vCPUs (Intel Xeon).", "Together these used 32 vCPU-hours."]}}